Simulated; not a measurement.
{"formula": "C28H20Fe2N4O20Sr", "space_group": "P-1", "property": "magnetic ground state among collinear orders", "method": {"name": "r²SCAN+rVV10", "program": "dft", "known_error": "On insulators without a U in our tests, it told rightly whether a magnet has a net moment or is an antiferromagnet in 124 of 135, missed measured ordered moments by 0.4 μB on average, and gave an order to 9 of 22 that really have none. Its competing phases and elements may have used any of our builds. Put on one zero, their energies agreed within 0.13 meV per atom in nine of ten, but about one magnetic run in fifty ended in another state."}, "notes": ["The moments are spins alone, and a site's is that within a sphere whose radius is about 0.4 of its atom's shortest bond.", "A label such as O6 counts that element's sites, in the structure's order.", "Without a U, the gap in r²SCAN+rVV10 of a compound with moments on an open d shell can be several times too narrow."], "caution": "Some of these results are doubtful; see the notes after them.", "structure": {"cell": {"a": 8.012, "b": 9.541, "c": 11.623, "alpha": 104.52, "beta": 98.14, "gamma": 112.2}, "sites": [["Sr", "1a", 0, 0, 0], ["Fe", "2i", 0.464, 0.771, 0.2284], ["C", "2i", 0.1145, 0.4184, 0.8061], ["C", "2i", 0.1994, 0.3191, 0.7668], ["C", "2i", 0.2242, 0.5765, 0.8792], ["C", "2i", 0.2668, 0.9913, 0.2718], ["C", "2i", 0.2781, 0.0188, 0.5389], ["C", "2i", 0.3012, 0.4324, 0.1012], ["C", "2i", 0.2961, 0.6308, 0.5469], ["C", "2i", 0.3053, 0.6243, 0.4273], ["C", "2i", 0.4215, 0.1241, 0.3788], ["C", "2i", 0.4186, 0.6339, 0.9081], ["C", "2i", 0.4237, 0.1382, 0.5008], ["C", "2i", 0.4322, 0.7585, 0.6445], ["C", "2i", 0.4587, 0.1931, 0.0183], ["C", "2i", 0.4936, 0.5271, 0.8666], ["O", "2i", 0.079, 0.2524, 0.4004], ["O", "2i", 0.1362, 0.8558, 0.8403], ["O", "2i", 0.1343, 0.017, 0.2296], ["O", "2i", 0.1437, 0.9038, 0.4608], ["O", "2i", 0.1848, 0.2964, 0.0363], ["O", "2i", 0.2618, 0.5507, 0.1439], ["O", "2i", 0.2843, 0.8633, 0.2269], ["O", "2i", 0.3073, 0.0467, 0.6558], ["O", "2i", 0.3722, 0.1017, 0.0697], ["O", "2i", 0.4534, 0.1481, 0.9038], ["N", "2i", 0.3844, 0.373, 0.7983], ["N", "2i", 0.441, 0.7392, 0.405], ["H", "2i", 0.036, 0.6305, 0.2166], ["H", "2i", 0.0019, 0.2002, 0.4491], ["H", "2i", 0.0736, 0.8115, 0.752], ["H", "2i", 0.1117, 0.1708, 0.3537], ["H", "2i", 0.1184, 0.1939, 0.712], ["H", "2i", 0.1611, 0.6557, 0.9126], ["H", "2i", 0.1837, 0.5353, 0.5616], ["H", "2i", 0.2024, 0.526, 0.3483], ["H", "2i", 0.2565, 0.9414, 0.8484], ["H", "2i", 0.4291, 0.7695, 0.7389]], "relaxed_in": "r²SCAN+rVV10", "starting_structure": "a measured one from the Crystallography Open Database"}, "values": {"magnetic_order": "antiferromagnetic", "kind_of_order_is_decided_in_this_method": true, "net_moment_μB_per_formula_unit": 0.0, "site_moments_μB": {"Fe": [3.88, -3.88], "O6": [0.08, -0.08], "O7": [0.08, -0.08], "O8": [0.09, -0.09], "O10": [0.07, -0.07], "N1": [0.05, -0.05], "N2": [0.05, -0.05]}, "list_of_orders": [{"order": "spins opposed in all of the Fe–Fe pairs at 6.52 Å, all at 6.68 Å, none at 7.50 Å and all at 7.63 Å", "energy_meV_per_magnetic_atom": -0.8}, {"order": "the ground state's order (spins opposed in all of the Fe–Fe pairs at 6.52 Å, all at 6.68 Å, all at 7.50 Å and all at 7.63 Å)", "energy_meV_per_magnetic_atom": -0.8}, {"order": "spins opposed in all of the Fe–Fe pairs at 6.52 Å, all at 6.68 Å, none at 7.50 Å and none at 7.63 Å", "energy_meV_per_magnetic_atom": -0.7}, {"order": "spins opposed in all of the Fe–Fe pairs at 6.52 Å, all at 6.68 Å, all at 7.50 Å and none at 7.63 Å", "energy_meV_per_magnetic_atom": -0.7}, {"order": "parallel spins", "energy_meV_per_magnetic_atom": 0}]}, "ground_state": {"method": "r²SCAN+rVV10", "program": "dft", "energy_above_hull_meV_per_atom": 186}, "notes_on_the_results": {"notes": ["By their coarse meshes of k-points, the list's energies can be several meV off.", "The lowest orders that were compared lie within 1 meV per magnetic atom of each other, so in this method the crystal would order only below about 10 K, if at all, unless other pairs of spins couple more strongly.", "Spins are opposed in all of the Fe–Fe pairs at 6.52 Å and in all at 6.68 Å. The spins form alternating (001) layers, 5.0 to 5.9 Å apart. With its spins parallel, the net moment is 10.00 μB per formula unit, which counts the spin outside the spheres too.", "This is the lowest state found from 17 collinear starts. The list's distances and energies, per Fe, are from rougher runs with fewer k-points, on the structure relaxed from parallel spins. With the full k-points, and relaxed only where that promised a gain, this state lies 0.8 meV per Fe below parallel spins. Relaxing this order promised next to no gain, so its structure is the one to which the parallel start relaxed. The list leaves out further states, from −0.5 up."]}}